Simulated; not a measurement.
{"formula": "BaCo2Ga9", "space_group": "P6/mmm", "property": "orbital make-up of the electronic states", "method": {"name": "r²SCAN, with Löwdin's projections of the states", "program": "our DFT code", "known_error": "In our tests on 61 crystals, our DFT code and VASP agreed within 0.05 eV on a centre and 1 point on a share nine times in ten, but another choice of orbitals often changes a share by 10 to 60% of itself, and typically moves a centre by 0.1 eV, or by 0.3 for an early metal's d and 0.7 for a metal's p."}, "notes": ["Our DFT code projects the states on free atoms' orbitals, made orthogonal by Löwdin's method, and our own script averages over energy, so counts and shares are approximate.", "A shell's centre is the mean energy of the middle 80% of its filled states, over all its element's atoms, and its marks are the means around their 10% and 90% points. Its count includes its share of the bonds, so a formally empty shell has one too.", "Energies are from the Fermi level, and states are counted down to −12 eV, or −17 for Ba 5p, Ga 4s and Ga 4p. A shell may have gaps between its marks, so its centre is a mean and needn't be a level. Weight in a distant band can pull a mark far out, and the centre too.", "Densities of states are of both spins, and are converged to about 5%, except beside narrow peaks and in dips. Those at the Fermi level are averaged over about 0.1 eV, so beside a steep edge they take in its tail.", "The rest of the states lies in shells that aren't named, such as most elements' outer s, or in no orbital, as between the atoms. Most metals' empty p shells aren't projected on, so their neighbours' counts and shares take in part of that weight.", "The empty d shell of Ba is projected on for the shares, and not for the counts.", "The d shell of Ba is wide enough to take in part of the neighbours' states, so its weight at the Fermi level can be too high.", "These states are calculated without spin–orbit coupling, which would split Ba 5p."], "values": {"filled_shells": {"Ba 5p": {"electrons_per_atom": 5.9, "centre_eV": -14.06, "lower_mark_eV": -14.3, "upper_mark_eV": -12.9}, "Co 3d": {"electrons_per_atom": 8.0, "centre_eV": -2.04, "lower_mark_eV": -3.7, "upper_mark_eV": -0.9}, "Ga 4s": {"electrons_per_atom": 1.1, "centre_eV": -6.39, "lower_mark_eV": -10.3, "upper_mark_eV": -2.6}, "Ga 4p": {"electrons_per_atom": 2.2, "centre_eV": -3.9, "lower_mark_eV": -9.2, "upper_mark_eV": -0.9}}, "states_at_the_fermi_level_per_eV_per_atom": 0.14, "mean_states_per_eV_per_atom_in_ranges_from_the_fermi_level": {"−1.5 to 0 eV": 0.52, "−0.3 to 0 eV": 0.18, "0 to 0.3 eV": 0.12, "0 to 1.5 eV": 0.34}, "shares_at_the_fermi_level_percent": {"Ga 4p": 50, "Co 3d": 27, "Ga 4s": 10, "Ba 5d": 9, "the rest": 4}, "states_at_the_fermi_level_per_eV_per_atom_of_its_element": {"Ba 5d": 0.15, "Co 3d": 0.23, "Ga 4s": 0.018, "Ga 4p": 0.094}}, "structure": {"cell": {"a": 7.838, "c": 3.946}, "sites": [["Ba", "1a", 0, 0, 0], ["Co", "2c", "1/3", "2/3", 0], ["Ga", "3f", 0.5, 0, 0], ["Ga", "6m", 0.2122, 0.4244, 0.5]], "relaxed_in": "r²SCAN", "starting_structure": "a calculated one, made by putting other elements into a structure from the Materials Project or the Crystallography Open Database and relaxing it with the learned potential PET-OMat"}, "ground_state": {"method": "r²SCAN", "program": "our DFT code", "energy_above_hull_meV_per_atom": 0, "magnetic_order": "none"}, "notes_on_the_results": {"notes": ["Within 1.5 eV of the Fermi level the density of states, per eV and atom and averaged over about 0.1 eV, is highest (0.87) at −1.05 eV. Within 1.5 eV of the Fermi level it is lowest (0.11) at +0.30 eV."]}, "run_times": {"this_property": ["Our DFT code, r²SCAN single point with density of states, 2 runs (12 atoms, 324 k-points, 1,700-point k-mesh for the density of states): 18 to 25 s each on 16 vCPUs (AMD EPYC).", "Of these, the runs added for the analysis of the shells (methods run: r²SCAN) used 4.8 vCPU-minutes.", "Of these, the runs added for the analysis of the Fermi level (methods run: r²SCAN) used 6.7 vCPU-minutes.", "A calculation may also rest on runs that weren't added for it."]}}